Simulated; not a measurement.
{"formula": "C7H10CuN2O6", "space_group": "P-1", "property": "electric field gradients and quadrupole couplings", "method": {"name": "r²SCAN+rVV10", "program": "dft", "known_error": "In our tests on 74 crystals, none a known magnet or with a U, 83 quadrupole couplings lay typically 10% from the measured ones, but small ones can be far off, and in four salts with nearly degenerate d orbitals Fe's Mössbauer splittings were mostly 1.6 to 3 times too large."}, "notes": ["The gradients are for atoms at rest. Vzz is the tensor's principal value of largest size. A coupling is the size of eQVzz/h, for the isotope's tabulated quadrupole moment Q (Stone, IAEA, INDC(NDS)-0833, 2021). A site's number counts its element's sites in the structure's order.", "The gradients are those of the magnetic state, whose order, uneven filling of the orbitals or slight distortion can give a site a gradient or an asymmetry that the structure's symmetry forbids. Where it makes a site's atoms differ, the largest is given. An NQR line leaves out the hyperfine field of that order, which would split it.", "Our tests had no ²H, and no ¹⁴N in a molecule. Where water or a CH₃, NH₃ or NH₄ group turns, a measured coupling is an average, and can be far smaller.", "The remaining notes are on the crystal's structure and ground state.", "r²SCAN binds monovalent Cu in oxides too weakly against divalent Cu and the metal, by about 0.1 eV for each Cu atom in our test against measurement. So it makes Cu₂O unstable against CuO and Cu, though the real one is stable.", "Without a U, the gap in r²SCAN+rVV10 of a compound with moments on an open d shell can be several times too narrow.", "r²SCAN+rVV10 can choose the wrong magnetic order, or give one to a crystal that really has none."], "caution": "Some of these results are doubtful; see the notes after them.", "structure": {"cell": {"a": 7.232, "b": 7.923, "c": 9.049, "alpha": 112.46, "beta": 102.53, "gamma": 98.72}, "sites": [["N", "2i", 0.1194, 0.2533, 0.2892], ["N", "2i", 0.2907, 0.0238, 0.4013], ["H", "2i", 0.0557, 0.2551, 0.1776], ["H", "2i", 0.1037, 0.3668, 0.3844], ["H", "2i", 0.2621, 0.8165, 0.7085], ["H", "2i", 0.3006, 0.9969, 0.5038], ["H", "2i", 0.328, 0.9175, 0.3151], ["H", "2i", 0.3443, 0.1729, 0.1889], ["H", "2i", 0.3684, 0.0329, 0.823], ["H", "2i", 0.4067, 0.4125, 0.3349], ["H", "2i", 0.3936, 0.3096, 0.5631], ["H", "2i", 0.4341, 0.7787, 0.5336], ["Cu", "2i", 0.0127, 0.0225, 0.3141], ["C", "2i", 0.147, 0.3508, 0.7627], ["C", "2i", 0.1593, 0.3663, 0.9299], ["C", "2i", 0.2284, 0.5349, 0.7724], ["C", "2i", 0.267, 0.5614, 0.0514], ["C", "2i", 0.3205, 0.6625, 0.9521], ["C", "2i", 0.3303, 0.2696, 0.3078], ["C", "2i", 0.4104, 0.2141, 0.4458], ["O", "2i", 0.0694, 0.1967, 0.6326], ["O", "2i", 0.0846, 0.2322, 0.9562], ["O", "2i", 0.2224, 0.5801, 0.6537], ["O", "2i", 0.2616, 0.9464, 0.7201], ["O", "2i", 0.303, 0.6311, 0.2049], ["O", "2i", 0.4206, 0.8267, 0.0083]], "relaxed_in": "r²SCAN+rVV10", "starting_structure": "a measured one from the Crystallography Open Database"}, "values": {"sites": {"N1": {"Vzz_1e21_V_per_m2": -5.07, "asymmetry": 0.46, "isotope": "14N", "quadrupole_coupling_size_MHz": 2.5, "highest_NQR_line_MHz": 2.17}, "N2": {"Vzz_1e21_V_per_m2": -5.35, "asymmetry": 0.4, "isotope": "14N", "quadrupole_coupling_size_MHz": 2.64, "highest_NQR_line_MHz": 2.25}, "H1": {"Vzz_1e21_V_per_m2": 3.23, "asymmetry": 0.09, "isotope": "2H", "quadrupole_coupling_size_MHz": 0.223, "highest_NQR_line_MHz": 0.172}, "H2": {"Vzz_1e21_V_per_m2": 3.25, "asymmetry": 0.08, "isotope": "2H", "quadrupole_coupling_size_MHz": 0.225, "highest_NQR_line_MHz": 0.173}, "H3": {"Vzz_1e21_V_per_m2": 2.87, "asymmetry": 0.11, "isotope": "2H", "quadrupole_coupling_size_MHz": 0.199, "highest_NQR_line_MHz": 0.154}, "H4": {"Vzz_1e21_V_per_m2": 3.31, "asymmetry": 0.09, "isotope": "2H", "quadrupole_coupling_size_MHz": 0.229, "highest_NQR_line_MHz": 0.177}, "H5": {"Vzz_1e21_V_per_m2": 3.16, "asymmetry": 0.08, "isotope": "2H", "quadrupole_coupling_size_MHz": 0.218, "highest_NQR_line_MHz": 0.168}, "H6": {"Vzz_1e21_V_per_m2": 2.63, "asymmetry": 0.05, "isotope": "2H", "quadrupole_coupling_size_MHz": 0.182, "highest_NQR_line_MHz": 0.139}, "H7": {"Vzz_1e21_V_per_m2": 3.24, "asymmetry": 0.12, "isotope": "2H", "quadrupole_coupling_size_MHz": 0.224, "highest_NQR_line_MHz": 0.175}, "H8": {"Vzz_1e21_V_per_m2": 2.76, "asymmetry": 0.04, "isotope": "2H", "quadrupole_coupling_size_MHz": 0.191, "highest_NQR_line_MHz": 0.145}, "H9": {"Vzz_1e21_V_per_m2": 2.76, "asymmetry": 0.07, "isotope": "2H", "quadrupole_coupling_size_MHz": 0.191, "highest_NQR_line_MHz": 0.147}, "H10": {"Vzz_1e21_V_per_m2": 2.76, "asymmetry": 0.06, "isotope": "2H", "quadrupole_coupling_size_MHz": 0.191, "highest_NQR_line_MHz": 0.146}, "Cu": {"Vzz_1e21_V_per_m2": -11.5, "asymmetry": 0.1, "Vzz_axis": "at 85° to its shortest bond (to N)", "isotope": "63Cu", "quadrupole_coupling_size_MHz": 61.0, "highest_NQR_line_MHz": 30.6}, "C1": {"Vzz_1e21_V_per_m2": 3.43, "asymmetry": 0.81}, "C2": {"Vzz_1e21_V_per_m2": 3.72, "asymmetry": 0.48}, "C3": {"Vzz_1e21_V_per_m2": 3.51, "asymmetry": 0.49}, "C4": {"Vzz_1e21_V_per_m2": 3.92, "asymmetry": 0.29}, "C5": {"Vzz_1e21_V_per_m2": 4.03, "asymmetry": 0.35}, "C6": {"Vzz_1e21_V_per_m2": 3.0, "asymmetry": 0.25}, "C7": {"Vzz_1e21_V_per_m2": 3.06, "asymmetry": 0.2}, "O1": {"Vzz_1e21_V_per_m2": -9.76, "asymmetry": 0.94, "isotope": "17O", "quadrupole_coupling_size_MHz": 6.04, "highest_NQR_line_MHz": 1.61}, "O2": {"Vzz_1e21_V_per_m2": -13.6, "asymmetry": 0.25, "isotope": "17O", "quadrupole_coupling_size_MHz": 8.43, "highest_NQR_line_MHz": 2.5}, "O3": {"Vzz_1e21_V_per_m2": -13.9, "asymmetry": 0.33, "isotope": "17O", "quadrupole_coupling_size_MHz": 8.59, "highest_NQR_line_MHz": 2.52}, "O4": {"Vzz_1e21_V_per_m2": -12.1, "asymmetry": 0.68, "isotope": "17O", "quadrupole_coupling_size_MHz": 7.47, "highest_NQR_line_MHz": 2.08}, "O5": {"Vzz_1e21_V_per_m2": -15.9, "asymmetry": 0.07, "isotope": "17O", "quadrupole_coupling_size_MHz": 9.86, "highest_NQR_line_MHz": 2.96}, "O6": {"Vzz_1e21_V_per_m2": -15.7, "asymmetry": 0.03, "isotope": "17O", "quadrupole_coupling_size_MHz": 9.74, "highest_NQR_line_MHz": 2.92}}}, "ground_state": {"method": "r²SCAN+rVV10", "program": "dft", "energy_above_hull_meV_per_atom": 219, "magnetic_order": "antiferromagnetic"}, "notes_on_the_results": {"notes": ["By Löwdin's projections, Cu's d orbitals hold 9.34 electrons, and dxy + dx²−y² − (dxz + dyz)/2 − dz² is −0.59, with z along the axis of Vzz. These counts move charge from anions to cations, so they compare only between sites with like neighbours, and to about 0.03 electron. A positive imbalance makes Vzz more positive, but uneven p orbitals, which aren't counted, often outweigh it.", "Where the asymmetry is near 1, Vzz's sign and axis say little.", "The remaining notes are on the crystal's structure and ground state.", "Its volume ends 6% smaller than in the measured structure from which it began. The calculation leaves out thermal and zero-point expansion."]}, "run_times": {"this_property": ["r²SCAN+rVV10 single point with electric field gradients (104 atoms, 48 k-points, spin-polarised): 7.4 min on 16 vCPUs (Intel Xeon).", "r²SCAN+rVV10 single point (104 atoms, 48 k-points, spin-polarised): 3.0 min on 16 vCPUs (AMD EPYC).", "Together these used 2.8 vCPU-hours."]}}